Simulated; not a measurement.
{"molecule": "CrCl", "what": "How chromium monochloride ionises, takes up an electron and breaks into ions, in the gas", "formula": "ClCr", "about": "Each species is calculated as one molecule in vacuum, in its lowest form found. Molecules are chosen to fill series, and some have never been made.", "series": ["The ions of MCl, in the gas", "The ions of CrX, in the gas", "The ions of CrOₙCl, in the gas", "The ions of CrClₙ, in the gas", "Ions by the loss of Cl from MCl, in the gas", "Ions by the loss of X from CrX, in the gas", "Ions by the loss of Cl from CrOₙCl, in the gas", "Ions by the loss of Cl from CrClₙ, in the gas"], "method": {"program": "PySCF 2.15.1, with density fitting. Our own code converges most of its orbitals, by direct minimisation, moves the atoms, and does some of its sums in a faster order.", "structures": "Relaxed in ωB97X-D3(BJ) and def2-TZVP (def2-SVP on C and H past 12 atoms), with core potentials beyond Kr, and with diffuse s and p functions for an anion. Differences of its forces gave the harmonic vibrations. Hirshfeld's charges and spins rest on spherical, spin-restricted Hartree–Fock atoms in their ground configurations, with fractional fillings.", "search": "A neutral's shapes, conformers and spins were searched with the learned potential OrbMol-v2, and then with DFT. Each ion was relaxed in its likely spins, first in def2-SVP, from the neutral's structure, from forms that the potential proposed and, with up to 8 atoms, from stretched and bent ones. It's the lowest form that any start reached, even if its bonds changed. Other isomers weren't searched for, and may lie lower.", "energies": "Differences of single points on those structures, with all electrons and scalar relativity (X2C), in x2c-TZVPPall with diffuse s, p and d functions (on H, x2c-TZVPall with a diffuse s). Each electronic state is the lowest found in ωB97X-D3(BJ), and the other methods start from it. Open shells are unrestricted, and so is a singlet where that was found to lower it. The main method is ωB97M-V, whose VV10 term is added after convergence, and B2GP-PLYP is a double hybrid. Each species has the spin that is lowest in ωB97M-V, unless all three other functionals put another lower. PBE0, and r²SCAN more so, tend to spread a hole or an extra electron too widely, which makes such ions too stable. An anion counts only if it holds its electron, in ωB97M-V and at its own structure, since the energy of one that doesn't depends on the basis.", "CCSD(T)": "On BHandHLYP's determinant of the same state, in x2c-QZVPPall with diffuse s to f functions (on H, x2c-TZVPPall with diffuse s and p). The empty orbitals are cut to the natural ones with fillings over about 10⁻⁴, and MP2 adds the rest. The valence is correlated, with the outer core of groups 1 to 12 and the filled d shell of groups 13 and 14. It isn't extrapolated to a complete basis.", "shared_terms": "Every method's value includes the same spin–orbit shift, from two-component X2C with Boettger's screening, in a split-valence basis, with 30% exact and 70% non-collinear Slater exchange, whose spin part is scaled where a transition metal's spin would otherwise change. In tests that scaling itself lowered a state by up to 0.14 eV (2% of an ionisation energy), and which states had it isn't recorded. The shift can also miss much of a degenerate level's lowering, which matters most in small radicals of heavy metals. Adiabatic values and thresholds are for 0 K, with the same unscaled zero-point energies. Vertical ones have none. An affinity is positive where the anion lies below the neutral.", "neutrals_whose_search_was_refined_in_PBE0-D3(BJ)_in_dft": ["CrCl"]}, "checks_against_measurements": ["On 24 measured vertical ionisation energies of transition metals' compounds (d⁰ and d¹⁰ halides and oxides, metallocenes and two carbonyls), ωB97M-V is off by a mean of 0.22 eV (2.3%), which passes the limit of 5% that was set beforehand, as do its trends. It had no case like this one, so this counts as unchecked.", "On 23 measured adiabatic ionisation energies of transition metals' compounds (small oxides, carbonyls, Cp compounds and three monofluorides), ωB97M-V is off by a mean of 0.22 eV (2.9%), which passes the limit of 5% that was set beforehand, as do its trends. It had no case like this one, so this counts as unchecked.", "On 36 measured adiabatic electron affinities of transition metals' compounds (mostly oxides and carbonyls, with only two halides), ωB97M-V is off by a mean of 0.20 eV (9.8%), which passes the limit of 12% that was set beforehand, as do its trends. It had no case like this one, so this counts as unchecked.", "On 14 measured vertical detachment energies (two thirds of them of metal halides' closed-shell anions), ωB97M-V is off by a mean of 0.13 eV (2.7%), but that is too few to judge. It gave no value for 1 more. Its mean signed error is -2.0%, and its largest is 0.22 eV. Its differences between related molecules are 17% off, and 5 of the 5 that are clearly not zero have the right sign. The other methods' mean errors are PBE0-D3(BJ) 11.1% on 14, r²SCAN-D4 15.0% on 14, B2GP-PLYP-D3(BJ) 5.4% on 14, CCSD(T) 1.2% on 14.", "On 16 measured thresholds of dissociative ionisation (of halomethanes, three hydrides and three carbonyls), ωB97M-V is off by a mean of 0.25 eV (2.1%), which passes the limit of 3% that was set beforehand, as do its trends. It had no case like this one, so this counts as unchecked.", "Vertical affinities and the other thresholds have no check of their own."], "check_of_the_search": "120 of these molecules, of up to 25 atoms, were drawn at random and calculated again from other starts, with twice the search. Of 63 main-group ones, 59 kept their ionisation energies and adiabatic affinity within 0.05 eV (about 0.5% of an ionisation energy), and in 1 a value changed by over 0.2 eV or only one search found the ion. Of 57 with a transition metal, 54 kept their ionisation energies and adiabatic affinity within 0.05 eV (about 0.5% of an ionisation energy), and in none a value changed by over 0.2 eV or only one search found the ion.", "check_in_a_second_code": "Psi4 1.11 repeated ωB97M-V's single points for 56 small molecules drawn at random, from its own first guess and with no search for the electronic state. Of 99 adiabatic ionisation energies and affinities, 88 agree within 0.02 eV (about 0.2% of an ionisation energy, or 1% of an affinity), and 9 differ by over 0.1 eV. In 8 of those Psi4's total energies are the higher, as they would be if it stopped in a higher state. The median difference is 0.3 meV. ", "doubts": ["Some of these results are doubtful; see the notes after them."], "ionisation": {"vertical_ionisation_energy": {"eV": {"ωB97M-V": 8.28, "PBE0-D3(BJ)": 8.42, "r²SCAN-D4": 8.55, "B2GP-PLYP-D3(BJ)": 8.32, "CCSD(T)": 8.3}, "agreement": "They agree on its sign, and span 0.27 eV (3% of ωB97M-V's).", "of_which_eV": {"spin–orbit": -0.03}}, "adiabatic_ionisation_energy": {"eV": {"ωB97M-V": 8.2, "PBE0-D3(BJ)": 8.34, "r²SCAN-D4": 8.47, "B2GP-PLYP-D3(BJ)": 8.25, "CCSD(T)": 8.2}, "agreement": "They agree on its sign, and span 0.27 eV (3% of ωB97M-V's).", "of_which_eV": {"zero-point": 0.01, "spin–orbit": -0.03}}, "the_ion's_relaxation_from_the_neutral's_structure_in_ωB97M-V_eV": -0.09, "the_orbital_that_is_emptied_in_ωB97M-V": {"percent_on": {"Cr 3d": 52, "Cr 4s": 39, "Cl 3p": 5}, "rms_radius_Å": 1.4, "without_that_electron_it_is_a": "quintet"}}, "attachment": {"vertical_electron_affinity": {"eV": {"ωB97M-V": 0.93, "PBE0-D3(BJ)": 1.03, "r²SCAN-D4": 1.1, "B2GP-PLYP-D3(BJ)": 0.95, "CCSD(T)": 1.05}, "agreement": "They agree on its sign, and span 0.17 eV (18% of ωB97M-V's).", "of_which_eV": {"spin–orbit": 0.0}}, "adiabatic_electron_affinity": {"eV": {"ωB97M-V": 1.04, "PBE0-D3(BJ)": 1.13, "r²SCAN-D4": 1.18, "B2GP-PLYP-D3(BJ)": 1.06, "CCSD(T)": 1.12}, "agreement": "They agree on its sign, and span 0.14 eV (13% of ωB97M-V's).", "of_which_eV": {"zero-point": 0.01, "spin–orbit": 0.0}}, "anion's_vertical_detachment_energy": {"eV": {"ωB97M-V": 1.22, "PBE0-D3(BJ)": 1.33, "r²SCAN-D4": 1.41, "B2GP-PLYP-D3(BJ)": 1.23, "CCSD(T)": 1.34}, "agreement": "They agree on its sign, and span 0.19 eV (16% of ωB97M-V's).", "of_which_eV": {"spin–orbit": 0.0}}, "the_ion's_relaxation_from_the_neutral's_structure_in_ωB97M-V_eV": -0.1, "the_extra_electron's_orbital_in_the_relaxed_anion_in_ωB97M-V": {"percent_on": {"Cr 4s": 50, "Cr 3d": 20, "Cl 3p": 9, "beyond the free atoms' filled and partly filled shells": 19}, "rms_radius_Å": 2.3, "without_that_electron_it_is_a": "sextet"}}, "breaking": {"a_threshold_is": "The least energy that an electron has to bring, for two parts at rest in their lowest forms. An ion can appear later than that, since no barrier or rate of breaking is calculated, and attachment happens only at the molecule's resonances, which aren't calculated either. A negative threshold means that the step gives out energy. To break a bond into neutrals or an ion pair, an electron usually has to excite the molecule first, which can take several eV more than the energy given. Only the breaks that are listed were calculated, and another, such as one within a ligand or the loss of H2 or HX, may need less.", "breaks": [{"parts": [{"species": "Cr", "name": "chromium atom", "spins": {"Cr": "septet", "Cr⁺": "sextet", "Cr⁻": "sextet"}, "in_ωB97M-V_eV": {"adiabatic ionisation energy": 6.77, "adiabatic electron affinity": 0.56}}, {"species": "Cl", "name": "chlorine atom", "spins": {"Cl": "doublet", "Cl⁺": "triplet", "Cl⁻": "singlet"}, "in_ωB97M-V_eV": {"adiabatic ionisation energy": 12.99, "adiabatic electron affinity": 3.59}}], "thresholds": [{"bond dissociation energy at 0 K": "CrCl → Cr + Cl", "eV": {"ωB97M-V": 3.92, "PBE0-D3(BJ)": 3.76, "r²SCAN-D4": 3.84, "B2GP-PLYP-D3(BJ)": 3.84, "CCSD(T)": 3.88}, "agreement": "They agree on its sign, and span 0.16 eV (4% of ωB97M-V's).", "of_which_eV": {"zero-point": -0.02, "spin–orbit": -0.04}}, {"dissociative ionisation": "e⁻ + CrCl → Cr⁺ + Cl + 2 e⁻", "eV": {"ωB97M-V": 10.69, "PBE0-D3(BJ)": 10.83, "r²SCAN-D4": 11.21, "B2GP-PLYP-D3(BJ)": 10.61, "CCSD(T)": 10.66}, "agreement": "They agree on its sign, and span 0.60 eV (6% of ωB97M-V's).", "of_which_eV": {"zero-point": -0.02, "spin–orbit": -0.04}, "dissociation_energy_of_CrCl⁺_into_these_in_ωB97M-V_eV": 2.49}, {"dissociative ionisation": "e⁻ + CrCl → Cr + Cl⁺ + 2 e⁻", "eV": {"ωB97M-V": 16.91, "PBE0-D3(BJ)": 16.74, "r²SCAN-D4": 16.87, "B2GP-PLYP-D3(BJ)": 16.73, "CCSD(T)": 16.78}, "agreement": "They agree on its sign, and span 0.18 eV (1% of ωB97M-V's).", "of_which_eV": {"zero-point": -0.02, "spin–orbit": -0.01}, "dissociation_energy_of_CrCl⁺_into_these_in_ωB97M-V_eV": 8.71}, {"dissociative attachment": "e⁻ + CrCl → Cr⁻ + Cl", "eV": {"ωB97M-V": 3.36, "PBE0-D3(BJ)": 3.44, "r²SCAN-D4": 3.52, "B2GP-PLYP-D3(BJ)": 3.37, "CCSD(T)": 3.25}, "agreement": "They agree on its sign, and span 0.27 eV (8% of ωB97M-V's).", "of_which_eV": {"zero-point": -0.02, "spin–orbit": -0.04}, "dissociation_energy_of_CrCl⁻_into_these_in_ωB97M-V_eV": 4.4}, {"dissociative attachment": "e⁻ + CrCl → Cr + Cl⁻", "eV": {"ωB97M-V": 0.33, "PBE0-D3(BJ)": 0.24, "r²SCAN-D4": 0.27, "B2GP-PLYP-D3(BJ)": 0.33, "CCSD(T)": 0.36}, "agreement": "They agree on its sign, and span 0.12 eV (36% of ωB97M-V's).", "of_which_eV": {"zero-point": -0.02, "spin–orbit": 0.0}, "dissociation_energy_of_CrCl⁻_into_these_in_ωB97M-V_eV": 1.38}, {"ion pair": "e⁻ + CrCl → Cr⁺ + Cl⁻ + e⁻", "eV": {"ωB97M-V": 7.1, "PBE0-D3(BJ)": 7.31, "r²SCAN-D4": 7.64, "B2GP-PLYP-D3(BJ)": 7.1, "CCSD(T)": 7.14}, "agreement": "They agree on its sign, and span 0.54 eV (8% of ωB97M-V's).", "of_which_eV": {"zero-point": -0.02, "spin–orbit": 0.0}}]}], "notes": ["In ωB97M-V the lowest dissociative ionisation here is e⁻ + CrCl → Cr⁺ + Cl + 2 e⁻, at 10.69 eV. It's the lowest in the other methods too.", "In ωB97M-V the lowest dissociative attachment here is e⁻ + CrCl → Cr + Cl⁻, at 0.33 eV. It's the lowest in the other methods too."]}, "structures": [{"species": "CrCl", "spin": "sextet", "⟨S²⟩_in_ωB97M-V": 8.76, "in_ωB97X-D3(BJ)": {"parts": [{"part": "Cr", "count": 1, "Hirshfeld_charge_e": 0.39, "Hirshfeld_spin": 4.92}, {"part": "Cl", "count": 1, "distances_Å": {"Cr–Cl": 2.216}, "Hirshfeld_charge_e": -0.39, "Hirshfeld_spin": 0.08}], "zero_point_energy_eV": 0.024, "harmonic_wavenumbers_cm⁻¹": "387", "atoms_Å": "Cr 0.000 0.000 0.000; Cl -2.205 0.074 -0.208"}}, {"species": "CrCl⁺", "spin": "quintet", "⟨S²⟩_in_ωB97M-V": 6.03, "spins_relaxed": ["singlet", "triplet", "quintet", "septet"], "starts_relaxed": {"by DFT": 7}, "in_ωB97X-D3(BJ)": {"parts": [{"part": "Cr", "count": 1, "Hirshfeld_charge_e": 1.12, "Hirshfeld_spin": 3.92}, {"part": "Cl", "count": 1, "distances_Å": {"Cr–Cl": 2.107}, "Hirshfeld_charge_e": -0.12, "Hirshfeld_spin": 0.08}], "zero_point_energy_eV": 0.031, "harmonic_wavenumbers_cm⁻¹": "503", "atoms_Å": "Cr 0.000 0.000 0.000; Cl -2.095 0.103 -0.205"}}, {"species": "CrCl⁻", "spin": "septet", "⟨S²⟩_in_ωB97M-V": 12.0, "spins_relaxed": ["singlet", "triplet", "quintet", "septet"], "electronic_energies_of_other_low_spins_over_this_one_eV": {"quintet": {"ωB97M-V": 0.0, "PBE0-D3(BJ)": 0.26, "r²SCAN-D4": 0.36, "B2GP-PLYP-D3(BJ)": 0.15, "note": "This is a mixture of spins (⟨S²⟩ is 6.57 in ωB97M-V), so the pure quintet's gap may differ much."}}, "starts_relaxed": {"by DFT": 10}, "in_ωB97X-D3(BJ)": {"parts": [{"part": "Cr", "count": 1, "Hirshfeld_charge_e": -0.44, "Hirshfeld_spin": 5.89}, {"part": "Cl", "count": 1, "distances_Å": {"Cr–Cl": 2.411}, "Hirshfeld_charge_e": -0.56, "Hirshfeld_spin": 0.1}], "zero_point_energy_eV": 0.015, "harmonic_wavenumbers_cm⁻¹": "241", "atoms_Å": "Cr 0.000 0.000 0.000; Cl -2.401 0.151 -0.158"}}], "notes_on_the_results": {"doubts": ["The quintet of CrCl⁻ lies too close to its septet to be sure of its spin."]}, "run_times": ["ωB97X-D3(BJ) relaxations of a neutral species, with its vibrations, and its single points in four functionals and with spin–orbit coupling, and its ions at that structure, its Hartree–Fock orbitals and its dipole in small fields, in PySCF, 3 runs (1 to 2 atoms): 20 to 169 s each on 4 vCPUs (AMD EPYC).", "CCSD(T) in a quadruple-zeta basis, in PySCF, 3 runs (2 atoms): 36 to 132 s each on 8 vCPUs (AMD EPYC).", "ωB97X-D3(BJ) relaxations of a cation, with its vibrations, and its single points in four functionals and with spin–orbit coupling, in PySCF, 3 runs (1 to 2 atoms): 14 to 274 s each on 4 vCPUs (AMD EPYC).", "ωB97X-D3(BJ) relaxations of an anion, with its vibrations, and its single points in four functionals and with spin–orbit coupling, in PySCF, 3 runs (1 to 2 atoms): 13 to 134 s each on 4 vCPUs (AMD EPYC).", "CCSD(T) in a quadruple-zeta basis, in PySCF, 6 runs (1 atoms): 6 to 25 s each on 4 vCPUs (AMD EPYC)."]}